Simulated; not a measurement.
{"step": "SiH2I* → SiH2* + I*", "face": "IrSi(011)", "about": "Part of a network of reactions for the thermal atomic layer deposition of IrSi on itself. The slab was cut from the crystal at rev-vdW-DF2's lattice (a = 5.556, b = 3.295, c = 6.265 Å), and is 7.4 Å thick, with its lowest 50% of atoms held and Si outermost. In rev-vdW-DF2 it had the lowest surface energy, by only 1 to 3%, of 38 endings of 9 low-index faces that aren't polar, each in its smallest cell, at chemical potentials midway between those of the film's equilibria with its two neighbouring solids. In rev-vdW-DF2's tests of this slab with Cl, CO and an adatom, a finer k-mesh than the energies' moved an energy of adsorption by up to 0.03 eV (1.6%), and more held layers by 0.07 eV (4.1%), where the percentages are of those energies' mean size.", "method": "Plane-wave PAW DFT in our DFT code. rev-vdW-DF2 made the structures and vibrations, from starts that learned potentials proposed, and r²SCAN+rVV10, optB88-vdW and RPBE are single points on those structures. optB88-vdW is close kin to rev-vdW-DF2, so their agreement shows little, and RPBE has no dispersion, so it binds large fragments too weakly. A star marks what is adsorbed. Each fragment is alone in its cell on a clean face, where a film that grows is crowded and rough. Energies are electronic, with no zero-point energy unless they say so. The slab is Ir48Si48, with its lowest 48 atoms held, in a cell of 1.57 nm² by 22.5 Å, with a dipole correction. Its k-mesh is 2×2 shifted for structures and 2×2 shifted for energies, which are extrapolated from a Gaussian smearing of 0.2 eV. Each energy had a search for lower electronic states. rev-vdW-DF2's also tested for a magnet, and the other methods have spin only where it found one. Wavenumbers are with the slab held still, so by the reduced mass the stretch of a bond to one of its atoms is too low, by up to about half where that atom is much the lighter. Reactants and products are each at their lowest found, and apart, from runs that aren't among those timed here. Atoms count as bonded within 1.22 times the sum of their covalent radii plus 0.1 Å, and hollows of different stacking aren't told apart.", "search": "The learned potential PET-MAD began 18 scans and 40 guesses with the bonds half made, and refined the lowest, which it also tried at 24 other places. Another learned potential climbed from 32 copies of the lowest tops. DFT tried 3 of the lowest paths, and a lower one may exist. Moves between sites and conformers are taken to be faster than the step. One calculator jumped between all these structures, which is the likely cause of any warning on its trajectory's energy.", "known_errors": ["Against 15 barriers of small molecules on Ru, Rh, Ir and NiAl, derived from measurements (three are those of functionals that match molecular beams, one of them RPBE), the mean absolute error was 0.41 eV (46% of the mean size) in rev-vdW-DF2, 0.50 (55%) in r²SCAN+rVV10, 0.35 (39%) in optB88-vdW and 0.16 (18%) in RPBE. On average rev-vdW-DF2 put the 7 from the gas 0.56 eV (77%) too low, the 5 splittings on the surface 0.29 eV (31%) too low and the 3 recombinations 0.28 eV (22%) too high. In rev-vdW-DF2, 29 differences between them of over 0.2 eV (0.87 on average) were 58% off, and 86% had the right sign. So rev-vdW-DF2 missed our pass mark (0.2 eV and 25%, with differences under 50% off and 85% right in sign). RPBE met it. Trends between faces are barely tested. No measured case had a halogen, a precursor or a large ligand, or was on Mo or a silicide.", "A random 162 steps were searched again on PET-MAD alone, about three times as hard and from another seed. In rev-vdW-DF2 its top was over 0.1 eV lower (about 14% of a typical barrier) in 24, and that much higher in 11. Only 10 of the lower ones were converged saddles that lead to the products, and those were at most 0.5 eV lower.", "As a test of the program alone, VASP made r²SCAN+rVV10 single points on the same structures for 1099 steps of smaller fragments without spin. Its barriers differed from our DFT code's by a mean 0.004 eV (0.6% of their mean size), and by at most 0.03."], "outcome": "The top is a saddle that was converged on DFT's forces, with a negative curvature along its mode. DFT relaxations from its two sides gave the structures before and after it. Those could stop at 0.05 eV/Å, so either may be a shelf and no true minimum.", "top_above_the_reactants_eV": {"rev-vdW-DF2": 0.11, "r²SCAN+rVV10": 0.12, "optB88-vdW": 0.08, "RPBE": 0.13, "range": "0.05 eV, 45% of their mean size (0.04 eV without RPBE)"}, "reaction_energy_eV": {"rev-vdW-DF2": -0.19, "r²SCAN+rVV10": -0.23, "optB88-vdW": -0.25, "RPBE": -0.24, "range": "0.06 eV, 26% of their mean size (0.06 eV without RPBE)", "signs": "agree"}, "rates": {"about": "By transition-state theory, at kT/h over the highest in free energy of the top and the two sides, with no tunnelling, diffusion or count of equivalent paths. Where two fragments meet, a constant is per site, and is to be multiplied by both coverages. The adsorbate's atoms vibrate harmonically on a rigid slab, with imaginary modes and those under 50 cm⁻¹ raised to that, which understates the entropy of what is loosely bound.", "°C": [200, 300, 400], "forward": {"rev-vdW-DF2_zero_point_change_to_the_top_eV": -0.01, "rev-vdW-DF2_prefactor_over_the_top_at_300_°C_per_s": "3.8e+12", "log10_rate_constant_per_s": {"rev-vdW-DF2": [11.4, 11.6, 11.8], "r²SCAN+rVV10": [11.3, 11.5, 11.7], "optB88-vdW": [11.7, 11.9, 12.0], "RPBE": [11.2, 11.5, 11.6], "range": [0.5, 0.4, 0.4], "range_without_RPBE": [0.4, 0.4, 0.3]}}, "backward": {"rev-vdW-DF2_zero_point_change_to_the_top_eV": -0.02, "rev-vdW-DF2_prefactor_over_the_top_at_300_°C_per_s": "1.8e+12", "log10_rate_constant_per_s": {"rev-vdW-DF2": [9.3, 9.8, 10.2], "r²SCAN+rVV10": [8.7, 9.4, 9.8], "optB88-vdW": [8.9, 9.5, 10.0], "RPBE": [8.5, 9.2, 9.7], "range": [0.8, 0.6, 0.5], "range_without_RPBE": [0.6, 0.4, 0.4]}}}, "in_rev-vdW-DF2": {"apart": {"SiH2I*": "Si to 2 Ir; H to 1 Ir; I to 1 Si", "I*": "I to 1 Si", "SiH2*": "Si to 2 Ir"}, "along_the_path": {"before": {"eV_against_the_top_on_the_structures_mesh": -0.11, "parting_Si1–I4_Å": 2.64, "bonded": "Si to 2 Ir; H to 1 Ir; I to 1 Si"}, "top": {"eV_against_the_top_on_the_structures_mesh": 0.0, "parting_Si1–I4_Å": 2.82, "bonded": "Si to 2 Ir; I to 1 Si"}, "after": {"eV_against_the_top_on_the_structures_mesh": -0.26, "parting_Si1–I4_Å": 3.9, "bonded": "Si to 2 Ir; I to 1 Si"}}, "at_the_top": {"bonds_to_the_slab_Å": {"Si1–Ir(s)": [2.32, 2.55], "I4–Si(s)": [2.65]}, "own_bonds_Å": {"Si1–H2": 1.52, "Si1–H3": 1.49, "Si1–I4": 2.82}, "bader_charge_e": 0.36, "bader_charges_e": {"Si1": 1.96, "H2": -0.59, "H3": -0.63, "I4": -0.38}, "work_function_eV": {"clean": 4.95, "with_it": 4.81}, "d_band_centre_of_the_bonded_atoms_when_clean_eV": -2.11, "largest_move_of_a_slab_atom_Å": 0.16, "wavenumbers_cm-1": "38i 39 97 149 170 287 401 526 607 853 1984 2144", "structure_Å": "Si1 0.00 0.00 1.37; H2 -1.43 -0.30 1.77; H3 0.56 1.01 2.32; I4 0.66 -2.37 2.75; Ir(s) 0.94 -0.46 -0.70; Ir(s) -1.64 0.58 -0.49; Si(s) 0.73 -2.76 0.12"}}, "run_times": ["a search for a fragment's poses with the learned potential PET-MAD (100 atoms): 196 s on 16 vCPUs (AMD EPYC).", "a search for a step's saddles with the learned potential PET-MAD (100 atoms): 1,027 s on 16 vCPUs (Intel Xeon).", "rev-vdW-DF2 search for a saddle and its ends in our DFT code, with the learned potential PET-MAD choosing the steps, 2 runs (100 atoms): 384 to 1,351 s each on 16 vCPUs (AMD EPYC, Intel Xeon).", "rev-vdW-DF2 relaxation of a slab in our DFT code (96 atoms): 55 s on 16 vCPUs (AMD EPYC).", "rev-vdW-DF2 single point on a slab in our DFT code, with a search for lower electronic states, 3 runs (96 to 100 atoms): 24 to 575 s each on 16 vCPUs (AMD EPYC, Intel Xeon).", "r²SCAN+rVV10 single point on a slab in our DFT code, with a search for lower electronic states, 2 runs (96 to 100 atoms): 126 to 151 s each on 16 vCPUs (AMD EPYC).", "optB88-vdW single point on a slab in our DFT code, with a search for lower electronic states, 2 runs (96 to 100 atoms): 24 to 128 s each on 16 vCPUs (AMD EPYC, Intel Xeon).", "RPBE single point on a slab in our DFT code, with a search for lower electronic states, 2 runs (96 to 100 atoms): 22 to 71 s each on 16 vCPUs (AMD EPYC, Intel Xeon).", "searches for saddles and their ends with a learned potential, and not DFT (100 atoms): 19 s on one shared H100.", "rev-vdW-DF2 force constants of an adsorbate by finite differences in our DFT code (100 atoms): 1,119 s on 16 vCPUs (Intel Xeon)."]}